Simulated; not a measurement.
{"material": "Cu(111) on NiSi(111) (MnP structure)", "family": "metal films on silicides and a germanide", "design": {"metal": "Cu(111)", "substrate": "NiSi(111)"}, "interface": "Cu(111) on NiSi(111) (MnP structure)", "metal_structure": "fcc", "model": "A clean film on a clean face, at 0 K. It is strained to a common cell with at least six of its atoms to a layer, and never to a smaller one or a multiple of that, even where the two lattices match, so it usually meets the face at many different sites. The work of adhesion is the work to part them, or twice the metal's surface energy if that is less. The contact angle follows from it by the Young–Dupré equation.", "method": "r²SCAN+rVV10 with PAW at 450 eV, in the DFT code. The learned potential PET-MAD searched for the face's reconstruction and the film's placing, and DFT relaxed the lowest that it found, with the ceramic's lower half held and the film's outer layers rigid. There is no dipole correction. Each material's crystal and surface energy, and an insulator's band edges, were calculated once beforehand, and aren't among this design's timed runs.", "check_against_measurements": {"summary": "No measurement of wetting was found for these crystals, so the values are unchecked. On insulating oxides and halides, the same method's changes were 0.73 J/m² off, against 0.84 for predicting none.", "properties": {}}, "work_of_adhesion_J_per_m2": 3.09, "work_to_part_J_per_m2": 3.09, "work_to_part_before_sides_relax_J_per_m2": 3.33, "work_to_part_by_PET_MAD_J_per_m2": 2.61, "given_back_as_sides_relax_J_per_m2": {"film": 0.16, "ceramic": 0.08}, "contact_angle_degrees": 48, "metal_surface_energy_J_per_m2": 1.85, "ceramic_surface_energy_mean_of_both_faces_J_per_m2": 2.08, "first_layer_above_highest_ceramic_atom_angstrom": 1.7, "first_layer_to_nearest_ceramic_atom": {"Cu–Ni": {"least_angstrom": 2.25, "mean_angstrom": 2.62, "film_atoms": 20, "film_atoms_near_the_least": 12, "near_means_within_angstrom": 0.35}, "Cu–Si": {"least_angstrom": 2.31, "mean_angstrom": 2.52, "film_atoms": 20, "film_atoms_near_the_least": 17, "near_means_within_angstrom": 0.35}}, "in_the_top_angstrom_of_a_cell_of_the_bare_face": "3 Ni and 4 Si", "area_angstrom2": 113.7, "film_principal_strains": [0.0491, -0.0132], "angle_as_laid_between_film_shortest_in_plane_bond_and_face_shortest_repeat_degrees": 20.7, "k_mesh": [3, 2, 1], "crystals": ["NiSi is indexed in Pnma, with a = 5.106 Å, b = 3.337 Å, c = 5.549 Å, as DFT relaxed it. It started from the Crystallography Open Database's entry 2300558, which PET-MAD relaxed first."], "structure_relaxed_by_PET_MAD": {"cell_angstrom": [[-7.925, 6.212, 0.0], [-10.375, -6.212, 0.0], [0.0, 0.0, 27.677]], "elements": ["Ni", "Ni", "Ni", "Si", "Si", "Si", "Ni", "Ni", "Ni", "Si", "Si", "Si", "Si", "Si", "Si", "Ni", "Ni", "Ni", "Si", "Si", "Si", "Ni", "Ni", "Ni", "Ni", "Ni", "Ni", "Si", "Si", "Si", "Ni", "Ni", "Ni", "Si", "Si", "Si", "Si", "Si", "Si", "Ni", "Ni", "Ni", "Si", "Si", "Si", "Ni", "Ni", "Ni", "Ni", "Ni", "Ni", "Si", "Si", "Si", "Ni", "Ni", "Ni", "Si", "Si", "Si", "Si", "Si", "Si", "Ni", "Ni", "Ni", "Si", "Si", "Si", "Ni", "Ni", "Ni", "Ni", "Ni", "Ni", "Si", "Si", "Si", "Ni", "Ni", "Ni", "Si", "Si", "Si", "Si", "Si", "Si", "Ni", "Ni", "Ni", "Si", "Si", "Si", "Ni", "Ni", "Ni", "Cu", "Cu", "Cu", "Cu", "Cu", "Cu", "Cu", "Cu", "Cu", "Cu", "Cu", "Cu", "Cu", "Cu", "Cu", "Cu", "Cu", "Cu", "Cu", "Cu", "Cu", "Cu", "Cu", "Cu", "Cu", "Cu", "Cu", "Cu", "Cu", "Cu", "Cu", "Cu", "Cu", "Cu", "Cu", "Cu", "Cu", "Cu", "Cu", "Cu", "Cu", "Cu", "Cu", "Cu", "Cu", "Cu", "Cu", "Cu", "Cu", "Cu", "Cu", "Cu", "Cu", "Cu", "Cu", "Cu", "Cu", "Cu", "Cu", "Cu", "Cu", "Cu", "Cu", "Cu", "Cu", "Cu", "Cu", "Cu", "Cu", "Cu", "Cu", "Cu", "Cu", "Cu", "Cu", "Cu", "Cu", "Cu", "Cu", "Cu"], "positions_angstrom": [[-9.662, 3.434, 5.5], [-13.936, -2.779, 5.5], [-7.837, -2.779, 5.5], [-11.825, 2.966, 5.784], [-5.725, 2.966, 5.784], [-9.999, -3.246, 5.784], [-5.587, -1.669, 6.157], [-7.412, 4.543, 6.157], [-11.687, -1.669, 6.157], [-4.024, -0.013, 6.136], [-16.223, -0.013, 6.136], [-10.124, -0.013, 6.136], [-1.659, -0.665, 6.048], [-13.859, -0.665, 6.048], [-7.759, -0.665, 6.048], [-12.299, 0.843, 6.418], [-6.199, 0.843, 6.418], [-10.474, -5.369, 6.418], [-8.008, 2.265, 6.472], [-12.283, -3.947, 6.472], [-14.108, 2.265, 6.472], [-10.217, 1.948, 7.347], [-4.117, 1.948, 7.347], [-8.392, -4.264, 7.347], [-3.238, -1.781, 7.529], [-15.438, -1.781, 7.529], [-9.338, -1.781, 7.529], [-7.3, 4.106, 8.31], [-11.575, -2.106, 8.31], [-5.475, -2.106, 8.31], [-1.101, -0.59, 8.47], [-13.301, -0.59, 8.47], [-7.201, -0.59, 8.47], [-11.899, 1.17, 8.656], [-5.799, 1.17, 8.656], [-10.074, -5.042, 8.656], [-9.448, 0.187, 8.691], [-3.348, 0.187, 8.691], [-15.548, 0.187, 8.691], [-8.039, 1.95, 8.837], [-12.314, -4.263, 8.837], [-14.139, 1.95, 8.837], [-9.758, 3.48, 9.061], [-14.032, -2.732, 9.061], [-7.932, -2.732, 9.061], [-11.998, 3.158, 9.784], [-5.898, 3.158, 9.784], [-10.173, -3.054, 9.784], [-5.061, -0.572, 10.065], [-17.254, -0.579, 10.079], [-11.16, -0.569, 10.077], [-9.125, 5.316, 10.767], [-13.385, -0.9, 10.794], [-7.279, -0.894, 10.792], [-9.005, 0.645, 10.98], [-2.908, 0.648, 10.951], [-15.094, 0.642, 10.992], [-7.612, 2.423, 11.135], [-11.869, -3.818, 11.127], [-13.688, 2.411, 11.159], [-11.223, 1.436, 11.198], [-5.151, 1.426, 11.185], [-9.392, -4.774, 11.146], [-9.848, 3.184, 11.371], [-14.12, -3.05, 11.372], [-8.002, -3.033, 11.382], [-3.666, -1.514, 11.552], [-15.857, -1.538, 11.569], [-9.745, -1.53, 11.53], [-7.763, 4.364, 12.375], [-12.004, -1.901, 12.352], [-5.908, -1.856, 12.389], [-6.848, 0.674, 12.48], [-11.056, -5.553, 12.413], [-12.877, 0.656, 12.484], [-9.028, 0.35, 13.311], [-3.002, 0.453, 13.255], [-15.124, 0.319, 13.312], [-10.8, 1.772, 13.546], [-4.788, 1.85, 13.489], [-8.975, -4.46, 13.427], [-9.395, 3.478, 13.824], [-13.514, -2.954, 13.819], [-7.38, -3.049, 13.954], [-7.017, 2.595, 13.748], [-11.164, -3.719, 13.81], [-12.935, 2.601, 13.767], [-3.647, -1.783, 13.784], [-15.815, -1.927, 13.797], [-9.65, -1.993, 13.704], [-5.363, -0.242, 14.062], [-17.471, -0.345, 14.07], [-11.307, -0.438, 14.024], [-9.313, 5.618, 14.316], [-13.489, -0.827, 14.278], [-7.492, -0.869, 14.287], [-25.306, 0.282, 16.23], [-22.9, 1.098, 15.997], [-20.449, 1.932, 15.758], [-17.974, 2.964, 15.931], [-25.96, -2.293, 16.188], [-23.464, -1.437, 16.052], [-21.086, -0.564, 16.15], [-18.444, 0.483, 16.115], [-16.032, 1.428, 15.843], [-24.011, -3.858, 16.008], [-21.423, -3.042, 15.884], [-18.945, -2.039, 16.108], [-16.468, -1.051, 16.12], [-14.13, -0.061, 16.3], [-22.05, -5.427, 15.997], [-19.258, -4.468, 15.479], [-24.782, 2.718, 16.019], [-22.401, 3.624, 15.969], [-19.954, 4.479, 16.039], [-27.864, -0.686, 15.927], [-26.89, 0.262, 18.057], [-24.332, 1.276, 18.145], [-21.88, 2.155, 18.006], [-19.454, 3.046, 18.023], [-27.417, -2.197, 18.101], [-24.867, -1.276, 18.138], [-22.442, -0.33, 18.124], [-19.966, 0.583, 18.059], [-17.46, 1.556, 18.062], [-25.396, -3.777, 18.072], [-22.858, -2.83, 18.041], [-20.437, -1.936, 18.1], [-17.969, -0.976, 18.127], [-15.552, 0.0, 18.168], [-23.356, -5.258, 18.133], [-20.871, -4.391, 17.972], [-18.437, -3.508, 18.012], [-15.933, -2.493, 18.092], [-21.418, 4.627, 18.111], [-29.337, -0.64, 18.059], [-28.327, 0.42, 20.121], [-25.856, 1.351, 20.121], [-23.384, 2.283, 20.121], [-20.913, 3.215, 20.121], [-18.442, 4.147, 20.121], [-26.345, -1.134, 20.121], [-23.874, -0.202, 20.121], [-21.403, 0.73, 20.121], [-18.932, 1.662, 20.121], [-16.461, 2.594, 20.121], [-24.364, -2.687, 20.121], [-21.893, -1.755, 20.121], [-19.422, -0.823, 20.121], [-16.951, 0.109, 20.121], [-14.479, 1.041, 20.121], [-22.383, -4.24, 20.121], [-19.912, -3.308, 20.121], [-17.44, -2.376, 20.121], [-14.969, -1.444, 20.121], [-12.498, -0.512, 20.121], [-25.358, 0.005, 22.177], [-22.887, 0.937, 22.177], [-20.416, 1.869, 22.177], [-17.945, 2.801, 22.177], [-25.848, -2.48, 22.177], [-23.377, -1.548, 22.177], [-20.906, -0.616, 22.177], [-18.435, 0.316, 22.177], [-15.964, 1.248, 22.177], [-23.867, -4.033, 22.177], [-21.396, -3.101, 22.177], [-18.925, -2.169, 22.177], [-16.454, -1.237, 22.177], [-13.982, -0.305, 22.177], [-21.886, -5.586, 22.177], [-19.415, -4.654, 22.177], [-24.868, 2.49, 22.177], [-22.397, 3.422, 22.177], [-19.926, 4.354, 22.177], [-27.83, -0.926, 22.177]]}, "structure_relaxed_by_DFT": {"cell_angstrom": [[-7.925, 6.212, 0.0], [-10.375, -6.212, 0.0], [0.0, 0.0, 27.677]], "elements": ["Ni", "Ni", "Ni", "Si", "Si", "Si", "Ni", "Ni", "Ni", "Si", "Si", "Si", "Si", "Si", "Si", "Ni", "Ni", "Ni", "Si", "Si", "Si", "Ni", "Ni", "Ni", "Ni", "Ni", "Ni", "Si", "Si", "Si", "Ni", "Ni", "Ni", "Si", "Si", "Si", "Si", "Si", "Si", "Ni", "Ni", "Ni", "Si", "Si", "Si", "Ni", "Ni", "Ni", "Ni", "Ni", "Ni", "Si", "Si", "Si", "Ni", "Ni", "Ni", "Si", "Si", "Si", "Si", "Si", "Si", "Ni", "Ni", "Ni", "Si", "Si", "Si", "Ni", "Ni", "Ni", "Ni", "Ni", "Ni", "Si", "Si", "Si", "Ni", "Ni", "Ni", "Si", "Si", "Si", "Si", "Si", "Si", "Ni", "Ni", "Ni", "Si", "Si", "Si", "Ni", "Ni", "Ni", "Cu", "Cu", "Cu", "Cu", "Cu", "Cu", "Cu", "Cu", "Cu", "Cu", "Cu", "Cu", "Cu", "Cu", "Cu", "Cu", "Cu", "Cu", "Cu", "Cu", "Cu", "Cu", "Cu", "Cu", "Cu", "Cu", "Cu", "Cu", "Cu", "Cu", "Cu", "Cu", "Cu", "Cu", "Cu", "Cu", "Cu", "Cu", "Cu", "Cu", "Cu", "Cu", "Cu", "Cu", "Cu", "Cu", "Cu", "Cu", "Cu", "Cu", "Cu", "Cu", "Cu", "Cu", "Cu", "Cu", "Cu", "Cu", "Cu", "Cu", "Cu", "Cu", "Cu", "Cu", "Cu", "Cu", "Cu", "Cu", "Cu", "Cu", "Cu", "Cu", "Cu", "Cu", "Cu", "Cu", "Cu", "Cu", "Cu", "Cu"], "positions_angstrom": [[-9.662, 3.434, 5.5], [-13.936, -2.779, 5.5], [-7.837, -2.779, 5.5], [-11.825, 2.966, 5.784], [-5.725, 2.966, 5.784], [-9.999, -3.246, 5.784], [-5.587, -1.669, 6.157], [-7.412, 4.543, 6.157], [-11.687, -1.669, 6.157], [-4.024, -0.013, 6.136], [-16.223, -0.013, 6.136], [-10.124, -0.013, 6.136], [-1.659, -0.665, 6.048], [-13.859, -0.665, 6.048], [-7.759, -0.665, 6.048], [-12.299, 0.843, 6.418], [-6.199, 0.843, 6.418], [-10.474, -5.369, 6.418], [-8.008, 2.265, 6.472], [-12.283, -3.947, 6.472], [-14.108, 2.265, 6.472], [-10.217, 1.948, 7.347], [-4.117, 1.948, 7.347], [-8.392, -4.264, 7.347], [-3.238, -1.781, 7.529], [-15.438, -1.781, 7.529], [-9.338, -1.781, 7.529], [-7.3, 4.106, 8.31], [-11.575, -2.106, 8.31], [-5.475, -2.106, 8.31], [-1.101, -0.59, 8.47], [-13.301, -0.59, 8.47], [-7.201, -0.59, 8.47], [-11.899, 1.17, 8.656], [-5.799, 1.17, 8.656], [-10.074, -5.042, 8.656], [-9.448, 0.187, 8.691], [-3.348, 0.187, 8.691], [-15.548, 0.187, 8.691], [-8.039, 1.95, 8.837], [-12.314, -4.263, 8.837], [-14.139, 1.95, 8.837], [-9.758, 3.48, 9.061], [-14.032, -2.732, 9.061], [-7.932, -2.732, 9.061], [-11.998, 3.158, 9.784], [-5.898, 3.158, 9.784], [-10.173, -3.054, 9.784], [-5.054, -0.581, 10.053], [-17.251, -0.591, 10.067], [-11.152, -0.582, 10.064], [-9.124, 5.303, 10.774], [-13.386, -0.91, 10.794], [-7.283, -0.91, 10.784], [-9.01, 0.634, 10.979], [-2.911, 0.636, 10.955], [-15.098, 0.631, 10.993], [-7.615, 2.413, 11.134], [-11.869, -3.821, 11.124], [-13.692, 2.407, 11.157], [-11.237, 1.418, 11.189], [-5.162, 1.414, 11.161], [-9.398, -4.786, 11.147], [-9.859, 3.166, 11.374], [-14.131, -3.058, 11.371], [-8.006, -3.042, 11.382], [-3.672, -1.531, 11.537], [-15.865, -1.546, 11.564], [-9.753, -1.546, 11.524], [-7.768, 4.346, 12.373], [-12.008, -1.908, 12.343], [-5.91, -1.859, 12.382], [-6.858, 0.653, 12.458], [-11.073, -5.556, 12.409], [-12.896, 0.648, 12.476], [-9.05, 0.311, 13.303], [-3.01, 0.415, 13.256], [-15.14, 0.294, 13.317], [-10.818, 1.756, 13.518], [-4.793, 1.82, 13.427], [-8.983, -4.479, 13.424], [-9.414, 3.454, 13.81], [-13.533, -2.983, 13.801], [-7.392, -3.071, 13.959], [-7.032, 2.558, 13.739], [-11.176, -3.72, 13.802], [-12.95, 2.589, 13.747], [-3.661, -1.811, 13.749], [-15.838, -1.966, 13.773], [-9.665, -2.004, 13.686], [-5.362, -0.246, 14.046], [-17.476, -0.359, 14.046], [-11.33, -0.436, 14.003], [-9.308, 5.578, 14.275], [-13.506, -0.864, 14.243], [-7.49, -0.894, 14.245], [-25.31, 0.294, 16.166], [-22.896, 1.137, 15.94], [-20.441, 1.987, 15.784], [-17.981, 2.983, 15.907], [-25.968, -2.271, 16.161], [-23.476, -1.413, 16.027], [-21.09, -0.534, 16.085], [-18.458, 0.491, 16.06], [-16.051, 1.445, 15.867], [-24.015, -3.845, 15.975], [-21.444, -3.011, 15.856], [-18.954, -2.041, 16.069], [-16.475, -1.034, 16.08], [-14.116, -0.044, 16.244], [-22.023, -5.4, 15.964], [-19.291, -4.462, 15.474], [-24.788, 2.734, 15.989], [-22.404, 3.667, 15.945], [-19.946, 4.514, 16.01], [-27.864, -0.677, 15.878], [-26.885, 0.268, 17.993], [-24.331, 1.276, 18.077], [-21.891, 2.166, 17.958], [-19.452, 3.056, 17.976], [-27.424, -2.193, 18.047], [-24.871, -1.263, 18.083], [-22.44, -0.321, 18.057], [-19.969, 0.596, 17.996], [-17.461, 1.554, 18.008], [-25.398, -3.765, 18.02], [-22.862, -2.824, 17.987], [-20.442, -1.923, 18.035], [-17.974, -0.968, 18.066], [-15.546, 0.004, 18.1], [-23.359, -5.249, 18.072], [-20.863, -4.381, 17.928], [-18.44, -3.501, 17.963], [-15.946, -2.486, 18.041], [-21.417, 4.637, 18.055], [-29.333, -0.627, 18.01], [-28.33, 0.414, 20.046], [-25.859, 1.346, 20.046], [-23.388, 2.278, 20.046], [-20.916, 3.21, 20.046], [-18.445, 4.142, 20.046], [-26.349, -1.139, 20.046], [-23.878, -0.207, 20.046], [-21.406, 0.725, 20.046], [-18.935, 1.657, 20.046], [-16.464, 2.589, 20.046], [-24.367, -2.692, 20.046], [-21.896, -1.76, 20.046], [-19.425, -0.828, 20.046], [-16.954, 0.104, 20.046], [-14.483, 1.036, 20.046], [-22.386, -4.245, 20.046], [-19.915, -3.313, 20.046], [-17.444, -2.381, 20.046], [-14.973, -1.449, 20.046], [-12.501, -0.518, 20.046], [-25.362, 0.0, 22.102], [-22.89, 0.932, 22.102], [-20.419, 1.864, 22.102], [-17.948, 2.796, 22.102], [-25.852, -2.485, 22.102], [-23.38, -1.553, 22.102], [-20.909, -0.621, 22.102], [-18.438, 0.311, 22.102], [-15.967, 1.243, 22.102], [-23.87, -4.038, 22.102], [-21.399, -3.106, 22.102], [-18.928, -2.174, 22.102], [-16.457, -1.242, 22.102], [-13.986, -0.31, 22.102], [-21.889, -5.591, 22.102], [-19.418, -4.659, 22.102], [-24.872, 2.485, 22.102], [-22.401, 3.417, 22.102], [-19.929, 4.349, 22.102], [-27.833, -0.932, 22.102]]}, "run_times": ["search of a film's placings with PET-MAD (176 atoms): 91 s on 16 vCPUs (Intel Xeon).", "r²SCAN+rVV10 relaxation of a slab, 5 runs (80 to 176 atoms): 44 to 504 s each on 16 vCPUs (AMD EPYC, Intel Xeon)."]}